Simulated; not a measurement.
{"material": "Pm-3m SrTiO₃(100), distorted by relaxation, on Fm-3m Cu(100)", "what": "A dielectric film's permittivity, and the inverse capacitance of its ideal interface, calculated in r²SCAN+rVV10", "check_against_measurements": "The interface capacitance from this method failed its check against measurements, so it is only an ideal, abrupt interface's and shouldn't be taken for a real device's. On six measured capacitors it did worse than guessing, being about 60 m²/F too low for two of amorphous Al₂O₃, for which sapphire stood in, and from 7 too low to 9 too high for the others. The permittivities were far better than guessing, but also missed the bars that were set beforehand: the static one through a few crystals with soft modes, and the electronic one narrowly.", "cell": {"method": "Both lattices are from r²SCAN+rVV10 in VASP, and the electrode is strained to fit the film. This is the pair's smallest fit, whose faces needn't be those that would grow. The learned potential PET-MAD, with D3's dispersion, relaxed 32 placings and chose the endings and how the two lie. r²SCAN+rVV10 in our DFT code then relaxed the stack to 0.01 eV/Å, within any symmetry that it nearly had, and with the electrode's last 3 Å held where that potential left it. The DFT runs have no spin. It wasn't searched for unstable modes, and nothing tests whether the two would react.", "film": {"bulk_lattice_lengths_A": [3.902, 3.902, 3.902], "atoms": 60, "thickness_between_outer_atoms_A": 21.5, "plane_at_the_interface_before_relaxing": "2 Ti and 4 O"}, "electrode": {"bulk_lattice_lengths_A": [3.569, 3.569, 3.569], "atoms": 30, "thickness_between_outer_atoms_A": 9.2, "plane_at_the_interface_before_relaxing": "5 Cu", "strain_in_the_plane": "−2.2% and −2.2%"}, "shortest_distance_across": "2.05 Å, from the electrode's Cu to the film's O"}, "warnings": ["Some of these results are doubtful; see the notes after them."], "with_frozen_ions": {"method": "r²SCAN+rVV10, with electrons and then holes drawn in by a charged sheet over the film. The ions are frozen.", "program": "our DFT code", "no_value": "The gate changed the filling of the film's own levels by more than our limit, which is 2% of the added carriers, with both electrons and holes. That says nothing of a real stack's leakage, since this functional's gaps are too narrow and the levels may belong to the film's cut faces."}, "bulk_crystal": {"method": "The dielectric response of the film's bulk crystal in r²SCAN+rVV10, along the film's normal, at 0 K and in a fixed cell", "program": "our DFT code", "known_error": "Against measurements, the electronic value was 5% too high on average (41 crystals). The static one was a median of 5% off (43), but up to 60% too high where a mode is soft, and over three times too high in rutile.", "why_null": "The crystal has an unstable mode at 0 K, and so no static permittivity.", "pressure_at_this_lattice_GPa": -0.8, "static_permittivity": null, "electronic_permittivity": 5.65}, "structure": {"about": "As relaxed above. The first 60 atoms are the film's.", "cell_in_the_plane_A": [[3.902, 3.902], [-3.902, 3.902]], "symbols": "Sr O Ti O O Sr O Ti O O Sr O Ti O O Sr O Ti O O Sr O Ti O O Sr O Ti O O Sr O Ti O O Sr O Ti O O Sr O Ti O O Sr O Ti O O Sr O Ti O O Sr O Ti O O Cu Cu Cu Cu Cu Cu Cu Cu Cu Cu Cu Cu Cu Cu Cu Cu Cu Cu Cu Cu Cu Cu Cu Cu Cu Cu Cu Cu Cu Cu", "positions_A": "-3.90 3.91 38.52; -1.95 5.86 38.74; 1.96 1.96 36.84; 0.01 1.98 36.78; -1.97 3.91 36.78; -3.90 3.91 34.79; -1.95 5.86 34.81; 1.96 1.96 32.90; 0.01 1.88 32.86; -1.87 3.91 32.86; 0.01 0.01 30.93; 1.96 1.96 30.91; 1.96 1.96 29.00; 0.01 2.05 28.95; -2.04 3.91 28.95; 0.01 0.01 27.04; 1.96 1.96 27.00; 1.96 1.96 25.11; 0.01 1.86 25.04; -1.85 3.91 25.04; 0.01 0.01 23.14; 1.96 1.96 23.09; 1.96 1.96 21.21; 0.00 2.07 21.13; -2.05 3.91 21.13; 3.91 3.91 19.23; -1.95 5.86 19.18; -1.95 5.86 17.34; 0.02 1.63 17.20; -1.62 3.92 17.20; 0.01 3.91 38.52; 1.96 5.86 38.74; -1.95 1.96 36.84; 0.01 5.84 36.78; 1.98 3.91 36.78; 0.01 3.91 34.79; 1.96 5.86 34.81; 1.96 5.86 32.90; 0.01 5.93 32.86; 1.88 3.91 32.86; 0.01 3.91 30.93; 1.96 5.86 30.91; 1.96 5.86 29.00; 0.01 5.76 28.95; 2.05 3.91 28.95; 0.01 3.91 27.04; 1.96 5.86 27.00; 1.96 5.86 25.11; 0.01 5.96 25.04; 1.86 3.91 25.04; 0.01 3.91 23.14; 1.96 5.86 23.09; 1.96 5.86 21.21; 0.01 5.75 21.13; 2.06 3.91 21.13; 0.01 3.91 19.23; -1.95 1.96 19.14; 1.96 5.86 17.29; -0.01 6.19 17.20; 1.63 3.90 17.20; -2.73 3.52 6.00; 0.40 1.18 7.77; -2.73 3.51 9.61; 0.40 1.19 11.43; -2.75 3.59 13.26; 0.29 1.27 15.20; -0.38 2.74 6.00; -1.17 4.30 7.77; -0.39 2.74 9.61; -1.18 4.30 11.43; -0.32 2.77 13.26; -1.26 4.20 15.20; 0.40 5.08 6.00; -0.38 6.64 7.77; 0.40 5.08 9.61; -0.39 6.63 11.43; 0.33 5.05 13.26; -0.28 6.55 15.20; 2.74 4.30 6.00; -1.95 1.96 7.77; 2.74 4.30 9.61; -1.95 1.96 11.47; 2.77 4.23 13.26; -1.95 1.96 14.73; 1.96 1.96 6.00; 1.18 3.52 7.77; 1.96 1.96 9.60; 1.19 3.51 11.43; 1.96 1.96 13.41; 1.27 3.62 15.20"}, "notes_on_the_results": {"warnings": ["In the film's middle, bonds have changed by 0.05 Å rms and the spacing by +0.1%. So it is no longer quite the named crystal."]}, "run_times": ["structure search with the learned potential PET-MAD and D3 (90 atoms): 141 s on 16 vCPUs (AMD EPYC).", "r²SCAN+rVV10 relaxation of the stack in our DFT code (90 atoms): 214 s on 16 vCPUs (AMD EPYC).", "r²SCAN+rVV10 gating of the stack with frozen ions in our DFT code, 2 runs (90 atoms): 218 to 480 s each on 16 vCPUs (AMD EPYC, Intel Xeon).", "r²SCAN+rVV10 dielectric response of the bulk crystal in our DFT code (5 atoms): 20 s on 16 vCPUs (AMD EPYC)."]}